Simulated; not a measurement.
{"formula": "Cu2AuGa", "space_group": "I-4m2", "property": "Mössbauer parameters", "of": {"nucleus": "197Au"}, "method": {"name": "r²SCAN", "program": "dft", "known_error": "Those of linear gold(I) were 11 to 38% too small, and those of square-planar gold(III) up to 1.9 mm/s off, most of all where the measured one is near zero."}, "notes": ["Spin–orbit coupling is left out, which can move the gradients at and beside Au. In our tests it moved some heavy elements' by next to nothing, and Bi's in Bi₂Se₃ by over half."], "structure": {"cell": {"a": 3.784, "c": 7.716}, "sites": [["Cu", "2a", 0, 0, 0], ["Cu", "2c", 0, 0.5, 0.25], ["Au", "2b", 0, 0, 0.5], ["Ga", "2d", 0, 0.5, 0.75]], "relaxed_in": "r²SCAN", "starting_structure": "a calculated one from the Alexandria database"}, "values": {"sites": {"Au": {"isomer_shift_mm_per_s": null, "quadrupole_splitting_mm_per_s": -0.12, "Vzz_1e21_V_per_m2": -1.09, "asymmetry": 0, "Vzz_axis": "along c"}}}, "ground_state": {"method": "r²SCAN", "program": "dft", "energy_above_hull_meV_per_atom": 22, "magnetic_order": "none"}, "notes_on_the_results": {"notes": ["The parameters are for atoms at rest. Velocities are for the γ ray of 77.3 keV. The splitting has the sign of eQVzz, for the ground level's tabulated quadrupole moment Q of +547 mb (Stone, IAEA, INDC(NDS)-0833, 2021).", "At Au the isomer shift comes out as +2.41 mm/s.", "By Löwdin's projections in the DFT code, Au's d orbitals hold 9.64 electrons, and dxy + dx²−y² − (dxz + dyz)/2 − dz² is +0.03, with z along the axis of Vzz. These counts move charge from anions to cations, so they compare only between sites with like neighbours, and to about 0.03 electron. A positive imbalance makes Vzz more positive, but uneven p orbitals, which aren't counted, often outweigh it.", "The isomer shift is against a source in Pt, from the density at the nucleus by a straight line that is fitted to the measured shifts of 12 sites. It misses those by nearly a fifth of their range, so the shift isn't given as a value.", "The remaining notes are on the crystal's structure and ground state.", "Another structure of this formula, one from OQMD in space group Pmmn, lies 17 meV per atom below the crystal."]}, "run_times": {"this_property": ["r²SCAN single point with electric field gradients (4 atoms, 18,000 k-points): 69 s on 4 vCPUs (Intel Xeon).", "r²SCAN single point with electric field gradients on a coarser k-mesh as a check (4 atoms, 7,776 k-points): 62 s on 4 vCPUs (Intel Xeon).", "r²SCAN single point (4 atoms, 3,888 k-points): 41 s on 4 vCPUs (AMD EPYC).", "Together these used 11 vCPU-minutes."]}}